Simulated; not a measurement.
{"formula": "Cs3K3HgF8", "space_group": "R-3m", "property": "Bader charges", "method": {"name": "r²SCAN, with Bader's analysis of the density", "program": "our DFT code", "known_error": "In our tests on over 100 crystals, our DFT code's and VASP's mean charges of an element differed by 0.01 e in the median, and by about 0.3 e at most, in perchlorates, where our DFT code's match a calculation with all the electrons."}, "notes": ["Sites are numbered by element in the order of the structure's list, and are given only where an element's atoms differ by 0.05 e or more.", "A Bader charge is not an oxidation state: in a salt it's usually smaller, and in an alloy it also counts how the atoms share the space.", "Our own script averages the atoms' charges, and gives any maximum of the density on a bond between two like atoms of a non-metal or metalloid to those atoms.", "The values leave out spin–orbit coupling.", "The remaining notes are on the crystal's structure and ground state.", "The gap of a halide in r²SCAN is typically 25 to 35% too narrow, by our tests.", "With spin–orbit coupling a gap in r²SCAN is usually too narrow, so it needn't be nearer the real one than the gap without."], "values": {"mean_charges_e": {"Cs": 0.9, "K": 0.89, "Hg": 1.26, "F": -0.83}, "charges_of_unlike_sites_e": {"F1": -0.88, "F2": -0.81}, "mean_basin_volumes_Å3": {"Cs": 34.0, "K": 20.1, "Hg": 18.9, "F": 17.3}}, "structure": {"cell": {"a": 7.767, "c": 20.067}, "sites": [["Cs", "9d", 0.5, 0, 0.5], ["K", "9e", 0.5, 0, 0], ["Hg", "3a", 0, 0, 0], ["F", "6c", 0, 0, 0.2614], ["F", "18h", 0.1462, 0.8538, 0.0633]], "relaxed_in": "r²SCAN", "starting_structure": "a calculated one from the Alexandria database"}, "ground_state": {"method": "r²SCAN", "program": "our DFT code", "energy_above_hull_meV_per_atom": 37, "magnetic_order": "none"}, "notes_on_the_results": {"notes": ["The basins leave out 9% of the cell, where the density is under 0.001 electrons per bohr³."]}, "run_times": {"this_property": ["Our DFT code, r²SCAN single point with Bader charges (15 atoms, 5×5×5 k-mesh): 19 s on 4 vCPUs (Intel Xeon)."]}}